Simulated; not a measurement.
{"case": "Ga in place of Ge or Si at the interface of NiSi₀.₅Ge₀.₅(010) on Si₀.₅Ge₀.₅(001)", "method": "The results below are calculated by density functional theory, and not measured. Each follows the name of its functional. The learned potential PET-MAD relaxed 337 starting structures. From its lowest and displacements of the best, r²SCAN in our DFT code (PAW, 500 eV, Gaussian smearing of 0.1 eV) relaxed 24 to 0.02 eV/Å on a shifted 3×3 k-mesh, and gave the listed sites' values on 5×5. The slab has a dipole correction. Its two ends are held, at the distance that PET-MAD's relaxation or else the clean cell gave, unless r²SCAN's stress across it was over 0.3 GPa and so reset that. HSE06, also in our DFT code, ran on the whole cell at r²SCAN's structures. Its value is its difference from r²SCAN on 3×3, added to r²SCAN's. Taking that on 2×2 instead moves the energies and shifts that are given by up to 0.02 eV. For 4 of HSE06's sites our DFT code warned that a state with a gap or unpaired electrons might lie lower, which wasn't pursued. Band edges are the bulk crystal's in the same functional, placed in the cell by the potential at its atoms. For the lower density, only each region's lowest site, and any undistorted rival of a distorted one, were relaxed again by r²SCAN in a wider cell, with spin where they had it and values on 3×3. The meshes leave a change of under about 0.03 eV between the densities unresolved. A site has spin only where a moment is given. Nothing has spin–orbit coupling.", "check_against_measurements": "This method failed its check against measurements: r²SCAN missed 14 segregation and partition energies at silicides and germanides by 0.46 eV (root mean square), against 0.28 eV for guessing zero, though nearly all of those rest on one study each and about half weren't at equilibrium. Its shifts at the lowest site missed 22 measured changes in the effective barrier, mostly at unknown densities of dopant, by 0.26 eV, against 0.29 eV for guessing no change, and had the right sign for only 11 of the 15 that were 0.1 eV or more. No measurement tested the segregation energy from the semiconductor's interior, which site is lowest, the barriers themselves, or any value in HSE06 or at the lower density.", "numerical_checks": "In 24 cases at contacts, r²SCAN single points in VASP came within 0.08 eV of our DFT code's for one segregation energy each and any shift, and a finer k-mesh moved those by up to 0.04 eV. A longer search found no lower site for that energy but for a form of Se in Si that only a dense sheet can take. A slab thinner by a fifth moved four dopants' energies at one contact by up to 0.07 eV from the semiconductor's interior and 0.13 eV from the metal's.", "limits": "This is one ordered interface at 0 K, with one dopant atom in each cell. It has no steps, dislocations, vacancies, clusters or second phases, which can dominate a real sample, and nothing tests whether so much of the dopant would dissolve.", "interface": "Calculated figures here are r²SCAN's, unless another method is named. NiSi₀.₅Ge₀.₅ (MnP type, with a = 5.21, b = 3.38 and c = 5.72 Å before straining) is laid with its (010) face on Si₀.₅Ge₀.₅(001), and its [1 0 0] direction along the semiconductor's [1 0 0]. The semiconductor has r²SCAN's own lattice, and the contact is strained to fit it, by +6.4% along that direction and −3.0% across it. This orientation was picked because it fits a small cell, and needn't be the one in which a real film grows. The SiGe is an ordered stand-in for the random alloy, in which every atom has two Si and two Ge neighbours. The contact's Si and Ge are ordered too. The Si₀.₅Ge₀.₅ ends in a plane of 2 Ge and 2 Si. The next plane has 2 Si, and the one over it 4 Ni, 2 Si and 2 Ge. At the interface, 2 Si lie off the contact's own sites, and are counted with it. The bonds from the semiconductor to the contact, up to 1.2 times the sum of the covalent radii, are 4 Si–Ni of 2.39 to 2.43 Å, 2 Ge–Si of 2.46 Å, 2 Ge–Ni of 2.46 Å and 2 Si–Si of 2.36 to 2.37 Å. The slab has 29 Å of the semiconductor under 16 Å of the contact. The contact's far face is held on the strained crystal's sites, and is bare. Hydrogen closes every bond of the semiconductor's far face. The learned potential PET-MAD searched over where each crystal ends and how the two lie, with single atoms of Ni and Si added or removed, and r²SCAN relaxed 10 of its lowest structures. The lowest of those was taken. Short anneals with that potential then found no lower arrangement of the same atoms. The search may have missed a lower structure, and kept only abrupt ones, so any mixing or further reaction of the two crystals is left out. The structure wasn't compared with a measured one.", "definitions": "The segregation energy is that of the cell with Ga on the lowest site found at the interface, less that with it on the lowest found in one side's interior, both in place of Ge or Si. It is negative where the dopant prefers the interface, which reaches from about 3.8 Å under the boundary to 4.1 Å over it. The boundary is the height at which Si₀.₅Ge₀.₅, below, meets NiSi₀.₅Ge₀.₅. The energies in sites count from that lowest site at the interface. Every cell is neutral and has one dopant, so in an interior too the dopants form a sheet. Its carriers can pass to the other side, 1 to 2 nm away, so that reference isn't a bulk crystal's at a set Fermi level. The shift is the doped cell's barrier for electrons less the clean cell's, from the electrostatic potential at the deep atoms of each side, so that it includes any band bending in the first 1 to 2 nm. The barrier for holes changes by as much the other way. A barrier lies between the Fermi level and a band edge of bulk Si₀.₅Ge₀.₅, and is negative where the Fermi level is in that band. Ga was also tried in place of Ni or as an interstitial, with DFT only where the potential put that near the lowest. Sites that replace different atoms are compared at the chemical potentials that the crystals Si, Ge and Ni₂SiGe set.", "warnings": ["Some of these results are doubtful; see the notes after them."], "dopant_density_in_1e14_per_cm2": 1.62, "segregation_energy_eV": {"from the interior of Si₀.₅Ge₀.₅": {"r2SCAN": -0.85, "HSE06": -1.07}, "from the interior of NiSi₀.₅Ge₀.₅": {"r2SCAN": -0.02, "HSE06": -0.02}}, "electron_barrier_shift_eV": {"r2SCAN": 0.02, "HSE06": 0.03}, "lowest_site_at_the_interface": {"relaxed_in": "r2SCAN", "place": "the third atomic layer of NiSi₀.₅Ge₀.₅", "sort": "in place of Ge", "height_over_the_boundary_A": 3.2, "neighbours": "6 Ni at 2.35 to 2.59 Å", "replaces_atom": 101}, "partition_energy_eV": {"inside NiSi₀.₅Ge₀.₅ less inside Si₀.₅Ge₀.₅": {"r2SCAN": -0.84, "HSE06": -1.05}}, "barriers_eV": {"r2SCAN": {"clean": {"for electrons": 0.54, "for holes": 0.06}, "doped": {"for electrons": 0.56, "for holes": 0.04}}, "HSE06": {"clean": {"for electrons": 0.73, "for holes": 0.19}, "doped": {"for electrons": 0.76, "for holes": 0.16}}}, "at_a_lower_density_in_r2SCAN": {"dopant_density_in_1e14_per_cm2": 0.81, "segregation_energy_eV": {"from the interior of Si₀.₅Ge₀.₅": -0.79, "from the interior of NiSi₀.₅Ge₀.₅": 0.0}, "electron_barrier_shift_eV": 0.01, "neighbours_at_the_interface": "6 Ni at 2.35 to 2.58 Å"}, "sites": [{"relaxed_in": "r2SCAN", "place": "the interior of Si₀.₅Ge₀.₅", "sort": "in place of Si", "height_over_the_boundary_A": -15.7, "neighbours": "2 Si at 2.39 Å and 2 Ge at 2.41 Å", "replaces_atom": 44, "counts_as_the_interface": false, "energy_eV": {"r2SCAN": 0.85, "HSE06": 1.07}, "raises_the_upper_ends_levels_against_the_lowers_by_eV": {"r2SCAN": -0.19}}, {"relaxed_in": "r2SCAN", "place": "the interior of Si₀.₅Ge₀.₅", "sort": "in place of Ge", "height_over_the_boundary_A": -15.7, "neighbours": "2 Si at 2.38 Å and 2 Ge at 2.42 Å", "replaces_atom": 46, "counts_as_the_interface": false, "energy_eV": {"r2SCAN": 0.88}, "raises_the_upper_ends_levels_against_the_lowers_by_eV": {"r2SCAN": -0.21}}, {"relaxed_in": "r2SCAN", "place": "the seventh atomic layer of Si₀.₅Ge₀.₅", "sort": "in place of Si", "height_over_the_boundary_A": -8.7, "neighbours": "2 Si at 2.38 Å and 2 Ge at 2.41 to 2.42 Å", "replaces_atom": 55, "counts_as_the_interface": false, "energy_eV": {"r2SCAN": 0.83}, "raises_the_upper_ends_levels_against_the_lowers_by_eV": {"r2SCAN": -0.12}}, {"relaxed_in": "r2SCAN", "place": "the third atomic layer of Si₀.₅Ge₀.₅", "sort": "in place of Ge", "height_over_the_boundary_A": -3.1, "neighbours": "2 Si at 2.38 to 2.40 Å and 2 Ge at 2.44 to 2.45 Å", "replaces_atom": 81, "counts_as_the_interface": true, "energy_eV": {"r2SCAN": 0.65, "HSE06": 0.75}, "electron_barrier_shift_eV": {"r2SCAN": 0.14, "HSE06": 0.26}}, {"relaxed_in": "r2SCAN", "place": "the first atomic layer of Si₀.₅Ge₀.₅", "sort": "in place of Ge", "height_over_the_boundary_A": -0.3, "neighbours": "2 Si at 2.46 to 2.55 Å, 1 Ge at 2.47 Å and 1 Ni at 2.47 Å", "replaces_atom": 83, "counts_as_the_interface": true, "energy_eV": {"r2SCAN": 0.3}, "electron_barrier_shift_eV": {"r2SCAN": 0.08}}, {"relaxed_in": "r2SCAN", "place": "the second atomic layer of NiSi₀.₅Ge₀.₅", "sort": "in place of Ge", "height_over_the_boundary_A": 1.8, "neighbours": "4 Ni at 2.28 to 2.45 Å and 1 Si at 2.33 Å", "replaces_atom": 103, "counts_as_the_interface": true, "energy_eV": {"r2SCAN": 0.22}, "electron_barrier_shift_eV": {"r2SCAN": 0.02}}, {"relaxed_in": "r2SCAN", "place": "the second atomic layer of NiSi₀.₅Ge₀.₅", "sort": "in place of Si", "height_over_the_boundary_A": 1.8, "neighbours": "4 Ni at 2.35 to 2.48 Å and 2 Si at 2.43 to 2.58 Å", "replaces_atom": 100, "counts_as_the_interface": true, "energy_eV": {"r2SCAN": 0.28}, "electron_barrier_shift_eV": {"r2SCAN": 0.01}}, {"relaxed_in": "r2SCAN", "place": "the third atomic layer of NiSi₀.₅Ge₀.₅", "sort": "in place of Ge", "height_over_the_boundary_A": 3.2, "neighbours": "6 Ni at 2.35 to 2.59 Å", "replaces_atom": 101, "counts_as_the_interface": true, "energy_eV": {"r2SCAN": 0.0, "HSE06": 0.0}, "electron_barrier_shift_eV": {"r2SCAN": 0.02, "HSE06": 0.03}}, {"relaxed_in": "r2SCAN", "place": "the interior of NiSi₀.₅Ge₀.₅", "sort": "in place of Ge", "height_over_the_boundary_A": 8.2, "neighbours": "6 Ni at 2.38 to 2.53 Å and 2 Ge at 2.80 to 2.81 Å", "replaces_atom": 138, "counts_as_the_interface": false, "energy_eV": {"r2SCAN": 0.02, "HSE06": 0.02}}, {"relaxed_in": "r2SCAN", "place": "the interior of NiSi₀.₅Ge₀.₅", "sort": "in place of Ge", "height_over_the_boundary_A": 9.9, "neighbours": "6 Ni at 2.37 to 2.53 Å", "replaces_atom": 136, "counts_as_the_interface": false, "energy_eV": {"r2SCAN": 0.05}}], "change_in_an_electrons_potential_energy": {"about": "In r²SCAN, with the dopant on that lowest site: the median over the other atoms in slices of 4 Å, against the deep atoms of Si₀.₅Ge₀.₅.", "height_over_the_boundary_A": [-29, -25, -22, -19, -14, -10, -6, -2, 2, 6, 10, 14, 16], "eV": [0.0, 0.0, 0.0, 0.0, 0.0, 0.0, 0.0, 0.01, 0.03, 0.01, -0.02, -0.02, -0.02]}, "structures": {"about": "Cartesian positions in Å, both relaxed in r²SCAN. The doped one has the lowest site at the interface, and began from PET-MAD's relaxed structure. Atoms count from 1.", "cell": [[5.5488, 5.5488, 0.0], [-5.5488, 5.5488, 0.0], [0.0, 0.0, 60.2938]], "boundary_z": 37.36, "held_atoms": [1, 2, 3, 5, 17, 18, 19, 21, 33, 34, 35, 36, 37, 38, 39, 40, 147, 148, 149, 150, 151, 152, 153, 154, 171, 172, 173, 174, 175, 176, 177, 178], "clean": ["Si -1.590 3.885 7.855", "Ge 1.138 6.714 7.809", "Si -0.009 8.303 9.163", "Si -1.347 6.919 10.535", "Ge -2.717 5.565 9.111", "Ge -4.166 4.169 10.511", "Si -0.037 11.057 11.913", "Si -1.368 9.674 13.301", "Ge -2.756 8.297 11.906", "Ge 1.344 1.359 13.294", "Si -0.036 2.744 14.689", "Si 4.181 6.907 16.076", "Ge 2.797 5.523 14.682", "Ge 1.349 4.136 16.073", "Si -0.036 5.521 17.464", "Ge -2.752 2.748 17.463", "Si -1.590 9.435 7.854", "Ge 1.139 1.164 7.810", "Si -0.009 2.753 9.164", "Si -1.348 1.370 10.536", "Ge 2.831 5.565 9.110", "Ge 1.383 4.169 10.510", "Si -0.037 5.508 11.912", "Si -1.368 4.126 13.301", "Ge 2.793 8.297 11.907", "Ge 1.344 6.908 13.294", "Si -0.036 8.292 14.689", "Si -1.368 6.907 16.076", "Ge -2.752 5.523 14.682", "Ge 1.349 9.684 16.073", "Si 5.512 5.521 17.464", "Ge -2.752 8.297 17.463", "H -2.657 2.882 7.624", "H -1.137 4.275 6.495", "H 0.102 5.608 7.579", "H 1.543 7.179 6.412", "H -2.655 8.431 7.624", "H -1.137 9.824 6.493", "H -5.445 5.607 7.578", "H 1.546 1.631 6.413", "Si -1.367 4.136 18.853", "Ge 1.347 6.911 18.852", "Si -0.037 8.299 20.242", "Si -1.368 6.912 21.629", "Ge -2.753 5.524 20.241", "Ge 1.348 9.687 21.631", "Si 5.511 5.527 23.019", "Si -1.368 9.689 24.408", "Ge -2.752 8.299 23.020", "Ge 1.347 1.365 24.409", "Si -0.036 2.755 25.797", "Si -1.370 1.367 27.179", "Ge 2.793 5.524 25.797", "Ge 1.348 4.139 27.194", "Si -0.043 5.535 28.571", "Ge -2.749 2.747 28.579", "Si -1.367 9.684 18.853", "Ge 1.347 1.362 18.852", "Si -0.037 2.750 20.242", "Si -1.368 1.363 21.629", "Ge 2.796 5.524 20.241", "Ge 1.348 4.138 21.631", "Si -0.038 5.527 23.019", "Si -1.368 4.140 24.408", "Ge -2.752 2.750 23.020", "Ge 1.347 6.914 24.409", "Si -0.036 8.304 25.797", "Si -1.370 6.916 27.179", "Ge -2.756 5.525 25.797", "Ge 1.348 9.688 27.194", "Si 5.505 5.535 28.571", "Ge -2.749 8.296 28.579", "Si -1.367 4.146 29.961", "Ge 1.342 6.914 29.967", "Si -0.027 8.324 31.353", "Si -1.376 6.922 32.689", "Ge -2.772 5.510 31.353", "Ge 1.355 9.680 32.797", "Si 5.473 5.579 34.106", "Si -1.346 9.719 35.506", "Ge -2.712 8.254 34.162", "Ge 1.330 1.344 35.553", "Ge 2.514 5.207 36.939", "Si -1.367 9.695 29.961", "Ge 1.342 1.365 29.967", "Si -0.027 2.775 31.354", "Si -1.376 1.373 32.690", "Ge 2.777 5.510 31.353", "Ge 1.355 4.131 32.797", "Si -0.076 5.579 34.106", "Si -1.345 4.170 35.506", "Ge -2.712 2.705 34.162", "Ge 1.329 6.893 35.553", "Si 0.126 8.510 36.950", "Ge -3.035 5.207 36.939", "Ni 1.538 3.788 38.689", "Ni -1.284 6.700 40.695", "Ni 1.530 6.017 40.665", "Ni -1.062 8.659 39.070", "Si -2.990 7.413 39.230", "Ge 3.211 4.427 40.534", "Si 0.555 8.156 40.624", "Ge -0.123 5.308 39.091", "Ni 1.555 3.832 42.319", "Ni -1.299 6.717 43.904", "Ni 1.560 6.010 43.958", "Ni -1.167 8.699 42.245", "Si -2.988 7.287 42.316", "Ge 3.292 4.428 43.939", "Si 0.515 8.112 43.940", "Ge -0.180 5.383 42.304", "Ni 1.538 9.337 38.689", "Ni 4.265 6.700 40.695", "Ni -4.019 6.016 40.665", "Ni -1.062 3.110 39.070", "Si 2.559 7.413 39.230", "Ge -2.337 4.427 40.534", "Si 0.555 2.607 40.624", "Ge -0.123 10.857 39.092", "Ni 1.555 9.380 42.319", "Ni 4.250 6.717 43.904", "Ni -3.989 6.010 43.958", "Ni -1.167 3.150 42.245", "Si 2.561 7.287 42.317", "Ge -2.257 4.428 43.939", "Si 0.515 2.564 43.940", "Ge 5.369 5.383 42.304", "Si 0.126 2.961 36.950", "Si -1.284 6.764 37.699", "Si 4.265 6.764 37.699", "Ni 1.523 3.834 45.580", "Ni -1.302 6.710 47.252", "Ni 1.559 6.010 47.202", "Ni -1.153 8.676 45.592", "Si -2.967 7.288 45.583", "Ge 3.282 4.439 47.228", "Si 0.526 8.109 47.226", "Ge -0.205 5.415 45.582", "Ni 1.542 3.829 48.861", "Ni -1.299 6.710 50.478", "Ni 1.558 6.006 50.496", "Ni -1.157 8.685 48.873", "Si -2.993 7.278 48.860", "Ge 3.280 4.440 50.534", "Si 0.532 8.105 50.523", "Ge -0.179 5.393 48.862", "Ni 1.543 3.827 52.151", "Ni -1.289 6.707 53.794", "Ni 1.575 6.005 53.794", "Ni -1.142 8.674 52.151", "Si -2.969 7.275 52.151", "Ge 3.293 4.431 53.794", "Si 0.537 8.106 53.794", "Ge -0.176 5.402 52.151", "Ni 1.523 9.382 45.580", "Ni 4.247 6.710 47.252", "Ni -3.990 6.010 47.202", "Ni -1.153 3.127 45.592", "Si 2.582 7.288 45.583", "Ge -2.267 4.439 47.228", "Si 0.526 2.560 47.226", "Ge 5.344 5.415 45.582", "Ni 1.542 9.377 48.861", "Ni 4.250 6.710 50.478", "Ni -3.991 6.006 50.496", "Ni -1.157 3.136 48.873", "Si 2.555 7.278 48.860", "Ge -2.269 4.440 50.534", "Si 0.532 2.556 50.523", "Ge 5.370 5.393 48.862", "Ni 1.543 9.376 52.151", "Ni 4.260 6.707 53.794", "Ni -3.974 6.005 53.794", "Ni -1.142 3.126 52.151", "Si 2.580 7.275 52.151", "Ge -2.255 4.431 53.794", "Si 0.537 2.557 53.794", "Ge 5.373 5.402 52.151"], "doped": ["Si -1.590 3.885 7.852", "Ge 1.138 6.714 7.806", "Si -0.009 8.303 9.160", "Si -1.346 6.917 10.532", "Ge -2.717 5.565 9.108", "Ge -4.165 4.167 10.507", "Si -0.037 11.054 11.910", "Si -1.367 9.670 13.298", "Ge -2.756 8.294 11.903", "Ge 1.345 1.355 13.291", "Si -0.036 2.738 14.686", "Si 4.181 6.901 16.073", "Ge 2.797 5.518 14.679", "Ge 1.349 4.130 16.070", "Si -0.036 5.515 17.461", "Ge -2.752 2.743 17.460", "Si -1.590 9.435 7.850", "Ge 1.139 1.164 7.807", "Si -0.009 2.753 9.160", "Si -1.346 1.367 10.532", "Ge 2.831 5.565 9.107", "Ge 1.384 4.167 10.507", "Si -0.037 5.505 11.909", "Si -1.367 4.121 13.297", "Ge 2.793 8.293 11.903", "Ge 1.345 6.903 13.291", "Si -0.036 8.287 14.686", "Si -1.368 6.901 16.073", "Ge -2.751 5.518 14.679", "Ge 1.349 9.679 16.070", "Si 5.513 5.515 17.461", "Ge -2.752 8.291 17.460", "H -2.657 2.882 7.621", "H -1.137 4.275 6.492", "H 0.102 5.608 7.576", "H 1.543 7.179 6.409", "H -2.655 8.431 7.620", "H -1.137 9.824 6.490", "H -5.445 5.607 7.575", "H 1.546 1.631 6.410", "Si -1.368 4.130 18.850", "Ge 1.347 6.905 18.849", "Si -0.037 8.292 20.239", "Si -1.370 6.906 21.628", "Ge -2.753 5.518 20.238", "Ge 1.347 9.681 21.629", "Si 5.510 5.521 23.017", "Si -1.370 9.683 24.407", "Ge -2.753 8.293 23.018", "Ge 1.344 1.359 24.407", "Si -0.038 2.749 25.796", "Si -1.372 1.360 27.179", "Ge 2.791 5.518 25.797", "Ge 1.346 4.132 27.193", "Si -0.046 5.527 28.571", "Ge -2.751 2.739 28.580", "Si -1.368 9.678 18.850", "Ge 1.347 1.356 18.849", "Si -0.037 2.744 20.240", "Si -1.370 1.357 21.627", "Ge 2.796 5.518 20.238", "Ge 1.347 4.132 21.629", "Si -0.039 5.520 23.017", "Si -1.370 4.134 24.406", "Ge -2.753 2.744 23.018", "Ge 1.345 6.908 24.407", "Si -0.038 8.297 25.796", "Si -1.372 6.908 27.177", "Ge -2.758 5.518 25.795", "Ge 1.347 9.680 27.193", "Si 5.504 5.527 28.571", "Ge -2.751 8.286 28.578", "Si -1.368 4.136 29.962", "Ge 1.340 6.905 29.967", "Si -0.030 8.313 31.354", "Si -1.375 6.909 32.694", "Ge -2.772 5.498 31.357", "Ge 1.352 9.666 32.798", "Si 5.469 5.568 34.107", "Si -1.342 9.703 35.512", "Ge -2.712 8.240 34.168", "Ge 1.324 1.330 35.557", "Ge 2.525 5.191 36.962", "Si -1.368 9.684 29.959", "Ge 1.343 1.354 29.967", "Si -0.026 2.763 31.352", "Si -1.377 1.359 32.685", "Ge 2.775 5.497 31.350", "Ge 1.358 4.116 32.797", "Si -0.074 5.560 34.107", "Si -1.350 4.147 35.497", "Ge -2.716 2.685 34.157", "Ge 1.340 6.863 35.556", "Si 0.141 8.489 36.937", "Ge -3.032 5.189 36.931", "Ni 1.490 3.789 38.679", "Ni -1.286 6.722 40.701", "Ni 1.491 6.005 40.684", "Ni -0.998 8.640 39.042", "Si -2.967 7.470 39.249", "Ga 3.202 4.396 40.525", "Si 0.560 8.163 40.635", "Ge -0.141 5.319 39.090", "Ni 1.524 3.843 42.349", "Ni -1.307 6.712 43.926", "Ni 1.565 6.009 43.949", "Ni -1.114 8.686 42.289", "Si -2.973 7.329 42.321", "Ge 3.297 4.429 43.918", "Si 0.522 8.101 43.954", "Ge -0.203 5.390 42.311", "Ni 1.577 9.312 38.682", "Ni 4.303 6.708 40.681", "Ni -4.000 6.048 40.687", "Ni -1.093 3.117 39.069", "Si 2.559 7.367 39.258", "Ge -2.351 4.432 40.538", "Si 0.559 2.647 40.621", "Ge -0.094 10.827 39.123", "Ni 1.567 9.372 42.332", "Ni 4.248 6.716 43.909", "Ni -3.992 6.013 43.934", "Ni -1.176 3.153 42.246", "Si 2.577 7.266 42.295", "Ge -2.256 4.428 43.944", "Si 0.500 2.557 43.943", "Ge 5.364 5.373 42.287", "Si 0.110 2.944 36.949", "Si -1.307 6.761 37.686", "Si 4.280 6.739 37.738", "Ni 1.526 3.832 45.561", "Ni -1.304 6.711 47.247", "Ni 1.559 6.010 47.205", "Ni -1.161 8.680 45.587", "Si -2.978 7.282 45.579", "Ge 3.278 4.439 47.221", "Si 0.523 8.111 47.222", "Ge -0.201 5.411 45.585", "Ni 1.542 3.830 48.865", "Ni -1.298 6.710 50.479", "Ni 1.559 6.007 50.496", "Ni -1.158 8.686 48.867", "Si -2.992 7.281 48.861", "Ge 3.282 4.439 50.533", "Si 0.530 8.105 50.522", "Ge -0.180 5.396 48.861", "Ni 1.543 3.827 52.151", "Ni -1.289 6.707 53.794", "Ni 1.575 6.005 53.794", "Ni -1.142 8.674 52.151", "Si -2.969 7.275 52.151", "Ge 3.293 4.431 53.794", "Si 0.537 8.106 53.794", "Ge -0.176 5.402 52.151", "Ni 1.524 9.384 45.577", "Ni 4.250 6.710 47.251", "Ni -3.992 6.010 47.211", "Ni -1.157 3.127 45.600", "Si 2.580 7.284 45.583", "Ge -2.271 4.440 47.228", "Si 0.531 2.564 47.221", "Ge 5.350 5.418 45.579", "Ni 1.541 9.377 48.862", "Ni 4.250 6.710 50.479", "Ni -3.990 6.006 50.494", "Ni -1.157 3.137 48.869", "Si 2.557 7.279 48.860", "Ge -2.267 4.439 50.532", "Si 0.530 2.557 50.523", "Ge 5.367 5.393 48.862", "Ni 1.543 9.376 52.151", "Ni 4.260 6.707 53.794", "Ni -3.974 6.005 53.794", "Ni -1.142 3.126 52.151", "Si 2.580 7.275 52.151", "Ge -2.255 4.431 53.794", "Si 0.537 2.557 53.794", "Ge 5.373 5.402 52.151"]}, "notes_on_the_results": {"warnings": ["In r²SCAN the Fermi level of the doped cell lies at or past a band edge of Si₀.₅Ge₀.₅. Carriers then limit the shift, which depends on the method's gap and the slab's thickness."]}, "run_times": ["r²SCAN relaxation in our DFT code, 26 runs (178 atoms): 395 to 841 s each on 16 vCPUs (AMD EPYC, Intel Xeon).", "search of the dopant's sites with the learned potential PET-MAD (178 atoms): 1,134 s on 16 vCPUs (AMD EPYC).", "r²SCAN single point in our DFT code, 24 runs (2 to 178 atoms): 5 to 956 s each on 16 vCPUs (AMD EPYC).", "r²SCAN single point in our DFT code, 8 runs (178 to 356 atoms): 237 to 841 s each on 32 vCPUs (AMD EPYC).", "HSE06 single point in our DFT code, 5 runs (178 atoms): 575 to 795 s each on 60 vCPUs (AMD EPYC, Intel Xeon).", "HSE06 single point in our DFT code, 2 runs (2 atoms): 6 to 7 s each on 16 vCPUs (AMD EPYC).", "HSE06 single point in our DFT code, 5 runs (178 atoms): 235 to 292 s each on 32 vCPUs (AMD EPYC).", "r²SCAN relaxation in our DFT code, 6 runs (356 atoms): 300 to 701 s each on 32 vCPUs (AMD EPYC).", "r²SCAN band edges of a bulk crystal in our DFT code, 2 runs (4 atoms): 8 to 9 s each on 16 vCPUs (AMD EPYC).", "HSE06 band edges of a bulk crystal in our DFT code (4 atoms): 20 s on 16 vCPUs (AMD EPYC)."]}